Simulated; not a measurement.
{"film": "amorphous Ga–Zn oxide (Ga:Zn = 1:2)", "defect": "one H in an oxygen vacancy", "method": "Plane-wave PAW DFT in VASP 6.6.1, with the potentials In_d, Ga_d_GW, Zn, O and H, at 450 eV, in a periodic amorphous cell of about 72 metal atoms, made self-consistent at the one k-point (¼, ¼, ¼). Each run begins with a rough one in PBEsol, which in a charged cell gives a BRMIX warning, as it starts from neutral atoms. Every run is a single point at a structure that r²SCAN relaxed in our DFT code, in a cell that a learned potential had quenched. A defect's structure is a minimum from a search about one site. It needn't be the lowest there, nor its charge the stable one. The cell has one defect for about 100 O, and a uniform background cancels any charge. Its O are matched to the perfect film's by the least movement, which also names any vacant site, and a distance from the defect is from the nearest of that site and its H. r²SCAN and LAK are meta-GGAs, and HSE06 is a screened hybrid. A hyperfine coupling, as ESR or ENDOR sees it, is between the cell's one unpaired electron and a nucleus, with the atoms at rest, scalar relativity and no spin–orbit coupling. It has an isotropic (Fermi contact) part and a dipolar one, and its principal values include both. The core's polarisation is included for O, and left out for the metals. The nuclear g-factors are 5.586 for ¹H, −0.758 for ¹⁷O, 1.231 for ¹¹⁵In, 1.344 for ⁶⁹Ga and 0.350 for ⁶⁷Zn, from PySCF's table. An atom's spin is that within its own sphere, so the atoms' spins add up to less than one, and H's small sphere holds only about 37% of a neutral H atom's. The spread is the share of the atoms over which the spin lies, by the participation ratio of their spins' sizes. The pattern's standard deviation is that in field of all the ESR lines together, resolved splittings included, from the couplings of all the cell's In, Ga and H, taken as those isotopes, over all directions, at a g of 2 and in a much greater field. It isn't one line's width, and where one nucleus gives most of it, ESR may see separate lines. In, Ga and Zn count as bonded to O within 2.65, 2.35 and 2.5 Å, and to H within 2.45, 2.2 and 2.25, and H to O within 1.3.", "film's_making": "The film is modelled by 7 cubic, periodic and stoichiometric cells of 156 atoms, with no surface and no hydrogen of their own. A learned potential cooled each from a melt, at 30 K/ps from 1,900 to 700 K, at no pressure. Most compositions were cooled more slowly, but those like this one then tend to crystallise. 1 more of this film's cells was dropped for beginning to crystallise. r²SCAN relaxed the cells to zero pressure, though a cube keeps a shear stress of about 1 GPa, and aged them: it put a vacancy (neutral, and +2) or a proton at each O, or a hydride beside each metal atom, relaxed, undid that and relaxed again, and kept any form that was over 0.04 eV lower with no O–O or metal–metal bond. A wider search can still find lower ones. A sputtered or ALD film isn't made so, and its structure may differ.", "known_errors": "Such a form is almost never the stable one, and many sites have none. Of about 2,100, 99% lay over the mean of the two neighbouring charges in HSE06, and a neutral H atom by 1.7 to 3.2 eV. In eight small radicals in r²SCAN, each element's largest principal values were on average within 3% of those of PySCF with all electrons. In another, whose spin lies in a p orbital of O, r²SCAN's isotropic part there was 50% too large, and HSE06's 4%. At a Zn with spin in its d shell, the core's term that is left out can exceed the isotropic coupling. In six defects' cells in r²SCAN, four k-points moved the largest isotropic coupling by at most 3%, though in three the gap closed, so a larger cell, which wasn't tried, might not hold the electron so. LAK's and HSE06's values are at r²SCAN's structure, and would differ at their own. No second code has repeated a film.", "lab_check": "Against the largest principal values at ten nuclei, of interstitial Zn in ZnSe, H in CaF₂, muonium in MgO and the radicals ZnH, GaO and InO, HSE06's median miss was 5%, with eight within 30%, which passes our bars of 15% and three quarters. r²SCAN's was 5%, and LAK's 6%. But the only Ga and In among them, in GaO and InO, were 46 and 68% too small in HSE06, 30 and 44% in r²SCAN, and 10 and 12% in LAK. We found no measured coupling of a vacancy, or in a film.", "series": "Hyperfine couplings: single H atoms in oxygen vacancies in amorphous Ga–Zn oxide (Ga:Zn = 1:2)", "cell": {"name": "cell 7, site 107", "atoms_with_no_defect": "Ga24 Zn48 O84", "side_Å": 12.62, "film's_density_g/cm³": 5.14}, "charge": "0", "hydrogen_is": "H on metal", "metals_about_the_vacant_site_in_the_perfect_film": "GaZn3", "atoms_within_4_Å_of_the_defect_or_described_below,_by_their_numbers_in_this_cell,_xyz_in_Å": "the vacant site: 0.06 0.12 -0.32; H 155: 0.00 0.00 0.00; Ga 7: -1.51 0.41 0.53; Zn 55: 1.00 -1.67 0.21; Zn 57: 1.98 1.05 0.14; O 124: 1.51 1.05 2.05; O 90: -2.22 -1.11 1.35; O 149: -2.71 0.58 -0.83; O 126: -1.43 2.09 1.37; O 102: 0.46 -2.58 -1.28; O 129: 2.77 -0.80 0.32; Zn 36: 1.58 0.67 -2.88; O 117: 0.67 -2.34 1.97; O 137: 1.74 2.87 -0.42; O 81: -0.07 -0.59 -3.47; Zn 41: 1.34 -0.73 2.95; Ga 6: -0.65 -2.15 -2.67; Zn 42: 0.22 2.52 2.30; Zn 58: 0.51 3.25 -1.81; Zn 32: -3.23 -1.60 -0.48; O 132: 0.39 2.14 -3.35; O 135: -2.34 -2.27 -2.07; Zn 60: -1.38 -2.79 2.26; Ga 20: 4.06 -0.87 1.72", "about_this_form": ["A wider search in r²SCAN has since found a lower form at this site and charge."], "electrons": "one more than O²⁻, OH⁻, H⁻ and H₂ need", "spin's_spread": {"r²SCAN": 0.039, "LAK": 0.037, "HSE06": 0.034}, "atom_with_the_most_spin_in_its_sphere": {"r²SCAN": "Zn 36", "LAK": "Zn 36", "HSE06": "Zn 36"}, "nuclei,_which_are_any_H_and_the_atoms_with_the_most_spin_or_contact_density": [{"nucleus": "¹H of atom 155", "neighbours_(and_how_many_O_each_metal_has)": "Ga at 1.65 Å (3 O), Zn at 1.95 Å (3 O), Zn at 2.25 Å (3 O); nearest O at 2.75 and 2.83 Å", "spin_in_s,_p_and_d": {"r²SCAN": "0.004 0.001 0.000", "LAK": "0.004 0.001 0.000", "HSE06": "0.003 0.001 0.000"}, "isotropic_coupling_MHz": {"r²SCAN": 15.7, "LAK": 15.7, "HSE06": 11.9}, "principal_values_MHz": {"r²SCAN": [12.5, 12.7, 21.9], "LAK": [12.6, 12.8, 21.8], "HSE06": [8.4, 8.5, 18.8]}}, {"nucleus": "⁶⁷Zn of atom 36", "neighbours": "O at 1.95, 2.10 and 2.16 Å; nearest metal Ga at 2.85 Å", "from_the_defect_Å": 3.02, "in_the_perfect_film": "O at 1.88, 1.96, 2.07 and 2.10 Å; nearest metal Ga at 2.82 Å", "moved_from_there_Å": 2.56, "spin_in_s,_p_and_d": {"r²SCAN": "0.148 0.073 -0.011", "LAK": "0.156 0.077 -0.015", "HSE06": "0.153 0.071 -0.008"}, "isotropic_coupling_MHz": {"r²SCAN": 686, "LAK": 697, "HSE06": 688}, "principal_values_MHz": {"r²SCAN": [674, 675, 707], "LAK": [685, 686, 719], "HSE06": [676, 677, 710]}}, {"nucleus": "¹⁷O of atom 137", "neighbours_(and_how_many_O_each_metal_has)": "Ga at 1.85 Å (4 O), Zn at 1.89 Å (4 O), Zn at 1.93 Å (3 O)", "from_the_defect_Å": 3.22, "in_the_perfect_film": "Ga at 1.82 Å (4 O), Zn at 1.89 Å (4 O), Zn at 1.92 Å (4 O)", "moved_from_there_Å": 0.14, "spin_in_s,_p_and_d": {"r²SCAN": "0.006 0.048 0.000", "LAK": "0.006 0.050 0.000", "HSE06": "0.007 0.044 0.000"}, "isotropic_coupling_MHz": {"r²SCAN": -57.7, "LAK": -57.9, "HSE06": -58.4}, "principal_values_MHz": {"r²SCAN": [-48.1, -48.2, -76.9], "LAK": [-48.7, -48.7, -76.4], "HSE06": [-49.3, -49.4, -76.5]}}, {"nucleus": "¹⁷O of atom 132", "neighbours_(and_how_many_O_each_metal_has)": "Zn at 1.90 Å (4 O), Zn at 1.92 Å (4 O), Zn at 1.95 Å (3 O), Zn at 2.07 Å (4 O)", "from_the_defect_Å": 3.65, "in_the_perfect_film": "Zn at 1.85 Å (4 O), Zn at 1.88 Å (4 O), Zn at 1.89 Å (4 O)", "moved_from_there_Å": 0.48, "spin_in_s,_p_and_d": {"r²SCAN": "0.004 0.041 0.000", "LAK": "0.004 0.045 0.000", "HSE06": "0.005 0.039 0.000"}, "isotropic_coupling_MHz": {"r²SCAN": -39.5, "LAK": -40.9, "HSE06": -41.4}, "principal_values_MHz": {"r²SCAN": [-30.9, -31.2, -56.3], "LAK": [-32.3, -32.6, -57.7], "HSE06": [-33.1, -33.5, -57.6]}}, {"nucleus": "⁶⁷Zn of atom 57", "neighbours": "O at 1.93, 1.97 and 2.02 Å; H at 2.25 Å; nearest metal Zn at 2.89 Å", "from_the_defect_Å": 2.18, "in_the_perfect_film": "O at 1.92, 1.94, 2.01 and 2.10 Å; nearest metal Zn at 2.82 Å", "moved_from_there_Å": 0.25, "spin_in_s,_p_and_d": {"r²SCAN": "0.018 0.014 0.015", "LAK": "0.015 0.012 0.015", "HSE06": "0.020 0.015 0.013"}, "isotropic_coupling_MHz": {"r²SCAN": 82.9, "LAK": 66.6, "HSE06": 87.5}, "principal_values_MHz": {"r²SCAN": [77.0, 82.4, 89.2], "LAK": [60.6, 66.0, 73.2], "HSE06": [81.8, 86.5, 94.1]}}, {"nucleus": "⁶⁹Ga of atom 7", "neighbours": "O at 1.83, 1.87 and 1.88 Å; H at 1.65 Å; nearest metal Zn at 2.83 Å", "from_the_defect_Å": 1.65, "in_the_perfect_film": "O at 1.85, 1.86, 1.86 and 1.89 Å; nearest metal Zn at 2.82 Å", "moved_from_there_Å": 0.08, "spin_in_s,_p_and_d": {"r²SCAN": "0.004 0.007 0.001", "LAK": "0.004 0.006 0.001", "HSE06": "0.004 0.007 0.001"}, "isotropic_coupling_MHz": {"r²SCAN": 79.5, "LAK": 72.1, "HSE06": 82.6}, "principal_values_MHz": {"r²SCAN": [74.9, 75.1, 88.5], "LAK": [67.5, 67.7, 81.0], "HSE06": [78.1, 78.3, 91.6]}}, {"nucleus": "⁶⁹Ga of atom 20", "neighbours": "O at 1.81, 1.84, 1.90 and 1.95 Å; nearest metal Zn at 2.79 Å", "from_the_defect_Å": 4.5, "in_the_perfect_film": "O at 1.81, 1.84, 1.88 and 1.98 Å; nearest metal Zn at 2.77 Å", "moved_from_there_Å": 0.06, "spin_in_s,_p_and_d": {"r²SCAN": "0.002 0.002 0.001", "LAK": "0.002 0.002 0.001", "HSE06": "0.002 0.002 0.001"}, "isotropic_coupling_MHz": {"r²SCAN": 48.1, "LAK": 40.5, "HSE06": 42.0}, "principal_values_MHz": {"r²SCAN": [46.4, 46.7, 51.1], "LAK": [38.8, 39.0, 43.6], "HSE06": [40.4, 40.6, 44.9]}}], "ESR_pattern's_standard_deviation_mT": {"whole": {"r²SCAN": 4.1, "LAK": 3.6, "HSE06": 4.1}, "without_the_nucleus_that_adds_most": {"r²SCAN": 2.6, "LAK": 2.2, "HSE06": 2.3}}, "run_times": ["r²SCAN single point with spin, and hyperfine couplings, in VASP (156 atoms): 1,188 s on 16 vCPUs (AMD EPYC).", "LAK single point with spin, and hyperfine couplings, in VASP (156 atoms): 1,559 s on 16 vCPUs (Intel Xeon).", "HSE06 single point with spin, and hyperfine couplings, in VASP (156 atoms): 3,003 s on 32 vCPUs (Intel Xeon)."]}